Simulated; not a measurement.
{"formula": "Tl3CeAc2Se6", "space_group": "C2/m", "property": "a calculation that gave no result", "of": {"calculation": "a fit to the energies of spin orders", "settings": {"transition": "Curie"}}, "method": {"name": "a fit to the energies of spin orders, for the crystal as relaxed in r²SCAN+rVV10", "program": "The DFT code for the ground state"}, "notes": ["The remaining notes are on the crystal's structure and ground state.", "r²SCAN leaves the 4f electron of trivalent Ce at the Fermi level, which can make an insulator a metal. A partly filled 4f shell has several states in r²SCAN, and a calculation can end in one that is up to 0.1 eV per atom above the lowest.", "The ground state leaves out spin–orbit coupling, which may narrow its gap.", "r²SCAN+rVV10 can choose the wrong magnetic order, or give one to a crystal that really has none."], "caution": "The crystal's structure or ground state is in some doubt; see the notes after the results.", "structure": {"cell": {"a": 7.75, "b": 13.415, "c": 8.015, "beta": 108.79}, "sites": [["Tl", "2a", 0, 0, 0], ["Tl", "4g", 0, 0.3325, 0], ["Ce", "2d", 0, 0.5, 0.5], ["Ac", "4h", 0, 0.1666, 0.5], ["Se", "4i", 0.2506, 0, 0.7204], ["Se", "8j", 0.234, 0.3387, 0.7178]], "relaxed_in": "r²SCAN+rVV10", "starting_structure": "a calculated one from the Alexandria database"}, "ground_state": {"method": "r²SCAN+rVV10", "program": "dft", "energy_above_hull_meV_per_atom": 23, "magnetic_order": "ferromagnetic", "kind_of_order_is_decided_in_this_method": false}, "notes_on_the_results": {"notes": ["The calculation in r²SCAN+rVV10 gave no ordering temperature. The couplings were to be fitted to the energies of collinear orders. 10 runs were made, in cells of up to 24 atoms, of which 7 are left out, for moments that changed their sizes or directions. The k-meshes have 12 points. That leaves too few to fix the couplings, so there are no values. Spins that turn over or change size with their order don't follow a Heisenberg model.", "The remaining notes are on the crystal's structure and ground state.", "The magnetic order is undecided, since the lowest states are too close to rank with confidence. The spins lie 7.7 Å or more apart and hardly couple, so they would be paramagnetic at all but the lowest temperatures.", "Beside the open 4f shell of trivalent Ce, the gap in r²SCAN+rVV10 usually opens at the 4f levels, and one of this size was typically a third of HSE06's in our tests."]}, "run_times": {"this_calculation": ["r²SCAN+rVV10 single point, 10 runs (24 atoms, spin-polarised): from 2.0 min to 15 min (both of those: 12 k-points) on 16 vCPUs, summing to 46 min."]}}